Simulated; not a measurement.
{"formula": "CsBBr3", "space_group": "Pnnm", "property": "effective masses", "method": {"name": "r²SCAN+rVV10 without spin–orbit coupling or phonons, as the bare bands' conductivity masses, averaged over each edge's carriers at 300 K", "program": "The DFT code and BoltzTraP2 26.3.1", "known_error": "We have no test on bands as narrow as its holes', whose masses depend strongly on the functional, and whose real carriers often hop as small polarons, while in our tests the electrons' masses of 12 semiconductors were 8% off HSE06's."}, "notes": ["A carrier's mass is the harmonic mean over directions.", "The distance to the next band is the least at one k-point, among the states within 0.1 eV of the edge.", "Spin–orbit coupling splits a degenerate valence top, and can make the holes' density-of-states mass lighter.", "Coordinates of k are in the reciprocal axes of the conventional cell.", "The remaining notes are on the crystal's structure and ground state.", "The gap of a halide in r²SCAN+rVV10 is typically 25 to 35% too narrow, by our tests."], "structure": {"cell": {"a": 7.752, "b": 10.601, "c": 7.376}, "sites": [["Cs", "4g", 0.0157, 0.2455, 0], ["B", "4g", 0.4091, 0.5448, 0], ["Br", "4g", 0.467, 0.7351, 0], ["Br", "8h", 0.2419, 0.0087, 0.2747]], "relaxed_in": "r²SCAN+rVV10", "starting_structure": "a calculated one from the Alexandria database"}, "values": {"electron_mass_mₑ": 0.58, "electron_masses_by_direction_mₑ": {"along c": 0.43, "along b": 0.62, "along a": 0.81}, "electron_density_of_states_mass_mₑ": 1.1, "effective_density_of_conduction_states_at_300_K_per_cm3": 2.9e+19, "conduction_bottom_at": "zone-boundary point k = (0.5, 0.5, 0)", "distance_to_the_next_conduction_band_eV": 0.0, "hole_mass_mₑ": 4.2, "hole_masses_by_direction_mₑ": {"along a": 1.7, "along c": 10, "along b": 24}, "hole_density_of_states_mass_mₑ": 6.6, "effective_density_of_valence_states_at_300_K_per_cm3": 4.3e+20, "valence_top_at": "zone-boundary point k = (0.5, 0.5, 0.5)", "distance_to_the_next_valence_band_eV": 0.0}, "ground_state": {"method": "r²SCAN+rVV10", "program": "dft", "energy_above_hull_meV_per_atom": 5, "magnetic_order": "none"}, "notes_on_the_results": {"notes": ["Two bands meet at the conduction bottom, to within 5 meV.", "Two bands meet at the valence top, to within 5 meV."]}, "run_times": {"this_property": ["r²SCAN+rVV10 single point with band energies, 6 runs (20 atoms, 3×3×3 k-mesh): from 9 s (bands at 26 k-points) to 76 s (bands at 320 k-points) on 16 vCPUs (Intel Xeon), summing to 3.5 min.", "BoltzTraP2, band interpolation and Boltzmann transport (20 atoms, 8 bands, 626 irreducible k-points): 9 s on 4 vCPUs (AMD EPYC).", "Together these used 56 vCPU-minutes."]}}